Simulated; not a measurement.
{"formula": "BiPaCl2F6", "space_group": "Pmmn", "property": "Bader charges", "method": {"name": "r²SCAN+rVV10, with Bader's analysis of the density", "program": "our DFT code", "known_error": "In our tests on over 100 crystals, our DFT code's and VASP's mean charges of an element differed by 0.01 e in the median, and by about 0.3 e at most, in perchlorates, where our DFT code's match a calculation with all the electrons."}, "notes": ["A Bader charge is not an oxidation state: in a salt it's usually smaller, and in an alloy it also counts how the atoms share the space.", "Our own script averages the atoms' charges, and gives any maximum of the density on a bond between two like atoms of a non-metal or metalloid to those atoms.", "The values leave out spin–orbit coupling.", "The remaining notes are on the crystal's structure and ground state.", "Few compounds of Pa have been made, so a missing competing phase is likelier than usual.", "Where empty 5f levels set the gap, that in r²SCAN+rVV10 can be far narrower than a hybrid functional's, and we haven't tested it against measurement."], "structure": {"origin_choice": 2, "cell": {"a": 7.065, "b": 8.997, "c": 5.939}, "sites": [["Bi", "2a", 0.25, 0.25, 0.0924], ["Pa", "2b", 0.25, 0.75, 0.315], ["Cl", "4e", 0.25, 0.0509, 0.8005], ["F", "4e", 0.25, 0.5188, 0.3065], ["F", "4f", 0.5613, 0.25, 0.9737], ["F", "4f", 0.5347, 0.25, 0.4462]], "relaxed_in": "r²SCAN+rVV10", "starting_structure": "a calculated one from the Alexandria database"}, "values": {"mean_charges_e": {"Bi": 2.02, "Pa": 3.3, "Cl": -0.57, "F": -0.7}, "mean_basin_volumes_Å3": {"Bi": 20.0, "Pa": 15.7, "Cl": 30.5, "F": 15.3}}, "ground_state": {"method": "r²SCAN+rVV10", "program": "our DFT code", "energy_above_hull_meV_per_atom": 61, "magnetic_order": "none"}, "run_times": {"this_property": ["Our DFT code, r²SCAN+rVV10 single point with Bader charges (20 atoms, 120 k-points): 26 s on 16 vCPUs (Intel Xeon)."]}}